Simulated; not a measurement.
{"material": "amorphous Nb₂O₅ on InAs", "family": "amorphous insulators on silicon, germanium and other cubic channels", "design": {"channel": "InAs", "host": "Nb", "guest": null, "share": 0.2, "nitrogen": 0}, "what": "one periodic stack of amorphous Nb₂O₅ and InAs(001), with two interfaces", "formula": "In48Nb42As40O117", "method": "A stack is periodic, with two abrupt interfaces on InAs(001), and has no native oxide, interlayer, hydrogen or fixed charge. Both of the channel's faces end in In. The insulator has just enough extra anions to take the electrons of the faces' cut bonds. The insulator was melted and quenched between the faces by the learned potential PET-MAD, with every mass set to 25 u, under restraints that keep the channel whole, its back bonds free of anions, the anions apart and the film unpolarised. Then r²SCAN relaxed it for up to about eight steps at one k-point, with the channel's inner planes held, and lined up the two sides by the potentials at their atoms. The insulator's edges are medians over 6 cells of the glass alone, which PET-MAD quenched and r²SCAN relaxed. They are from PBE0 with 1/ε∞ of exact exchange, in one snapshot of PET-MAD's zero-point and 300 K vibrations. The channel's edges are HSE06's at r²SCAN's lattice, with the valence edge raised as spin–orbit coupling raises r²SCAN's. The code is our DFT code, but for the channel's lattice and spin–orbit shift and the glass's ε∞, which are VASP's.", "check_against_measurements": {"summary": "This method failed its check, against internal photoemission from one group on 12 channels and photoemission from seven groups on silicon. Between channels, a change in the insulator's conduction edge over the channel's valence edge was 0.68 eV off (root mean square), where 0.5 was allowed and predicting no change gives 0.70. A change of insulator was 0.69 eV off for electrons, against 0.64, and 0.87 for holes, against 0.92. Without silica, both were about twice as far off as predicting no change. Against internal photoemission, the conduction edges of insulators other than silica lay 0.5 eV too low on silicon, on average, and 0.5 eV too high on germanium. Barriers for holes were 0.7 eV too high on average, and Al₂O₃'s and HfO₂'s on silicon 0.9 to 2.3 eV too high. Nine of the alloy channels weren't compared, SiGe among them. The channel's gap, which the barrier for electrons subtracts, is unchecked, as are the density, the permittivity and the bonds.", "properties": {}}, "caveats": ["The potential feels no long-range field, and it sets where the ions near the interface end up, and so the interface's dipole. Melting eight pairs again in r²SCAN moved their mean barriers by up to 0.7 eV, and the standard errors leave that out.", "A stack has a gap if r²SCAN gives it over 0.3 eV at its one k-point. The others are averaged in, and the mean is unsound if they are the majority.", "By our own rule, a cell is partly crystallised if its cations' strongest Bragg peak is over half a perfect crystal's. Glassy ones have 0.15 to 0.4 of it, and some lie between.", "The hybrid's gaps of these glasses can miss those of real films by about 2 eV either way. Silica's is 9.9 eV against a measured 8.9 (Afanas'ev and Stesmans, 2000)."], "this_stack": {"electron_barrier_ev": 2.184, "hole_barrier_ev": 2.848, "r2scan_gap_at_one_k_point_ev": 1.266}, "mean_of_all_stacks": {"electron_barrier_ev": 1.996, "hole_barrier_ev": 3.036, "percent_with_a_gap": 100.0}, "partly_crystallised": false, "strongest_bragg_peak_of_the_cations": 0.278, "mean_atom_of_the_channel_faces": {"bonds_to_insulator_anions": 2.812, "bonds_to_insulator_cations": 0.125, "bonds_along_the_face": 0.0, "share_with_under_four_bonds": 0.0}, "largest_force_left_ev_angstrom": 0.095, "quench_ps": 14.4, "structure_from_learned_potential": {"lattice_angstrom": [[12.219, 0.0, 0.0], [0.0, 12.219, 0.0], [0.0, 0.0, 39.997]], "sites_fractional": [["In", 0.023, 0.0285, 0.382], ["In", 0.2605, 0.2751, 0.391], ["In", 0.9704, 0.4988, 0.3752], ["In", 0.2191, 0.7314, 0.3802], ["In", 0.5119, 0.0387, 0.3732], ["In", 0.7427, 0.2596, 0.3839], ["In", 0.5025, 0.51, 0.3809], ["In", 0.7382, 0.7342, 0.3848], ["As", 0.1211, 0.3727, 0.3473], ["As", 0.3607, 0.1449, 0.3414], ["As", 0.1187, 0.8796, 0.343], ["As", 0.3702, 0.631, 0.3437], ["As", 0.6239, 0.3802, 0.3409], ["As", 0.8746, 0.1344, 0.3459], ["As", 0.6259, 0.8784, 0.3463], ["As", 0.864, 0.6391, 0.339], ["In", 0.0006, 0.2504, 0.3056], ["In", 0.2512, 0.0017, 0.3054], ["In", 0.0017, 0.755, 0.3037], ["In", 0.2478, 0.4971, 0.3064], ["In", 0.5005, 0.2537, 0.3046], ["In", 0.7545, 0.0013, 0.3066], ["In", 0.5011, 0.7553, 0.3058], ["In", 0.7477, 0.4994, 0.3039], ["As", 0.125, 0.125, 0.2673], ["As", 0.375, 0.375, 0.2673], ["As", 0.125, 0.625, 0.2673], ["As", 0.375, 0.875, 0.2673], ["As", 0.625, 0.125, 0.2673], ["As", 0.875, 0.375, 0.2673], ["As", 0.625, 0.625, 0.2673], ["As", 0.875, 0.875, 0.2673], ["In", 0.0, 0.0, 0.2291], ["In", 0.25, 0.25, 0.2291], ["In", 0.0, 0.5, 0.2291], ["In", 0.25, 0.75, 0.2291], ["In", 0.5, 0.0, 0.2291], ["In", 0.75, 0.25, 0.2291], ["In", 0.5, 0.5, 0.2291], ["In", 0.75, 0.75, 0.2291], ["As", 0.125, 0.375, 0.1909], ["As", 0.375, 0.125, 0.1909], ["As", 0.125, 0.875, 0.1909], ["As", 0.375, 0.625, 0.1909], ["As", 0.625, 0.375, 0.1909], ["As", 0.875, 0.125, 0.1909], ["As", 0.625, 0.875, 0.1909], ["As", 0.875, 0.625, 0.1909], ["In", 0.0, 0.25, 0.1527], ["In", 0.25, 0.0, 0.1527], ["In", 0.0, 0.75, 0.1527], ["In", 0.25, 0.5, 0.1527], ["In", 0.5, 0.25, 0.1527], ["In", 0.75, 0.0, 0.1527], ["In", 0.5, 0.75, 0.1527], ["In", 0.75, 0.5, 0.1527], ["As", 0.125, 0.125, 0.1146], ["As", 0.375, 0.375, 0.1146], ["As", 0.125, 0.625, 0.1146], ["As", 0.375, 0.875, 0.1146], ["As", 0.625, 0.125, 0.1146], ["As", 0.875, 0.375, 0.1146], ["As", 0.625, 0.625, 0.1146], ["As", 0.875, 0.875, 0.1146], ["In", 0.9906, 0.0096, 0.0735], ["In", 0.2417, 0.2556, 0.079], ["In", 0.996, 0.5034, 0.0764], ["In", 0.2473, 0.753, 0.0774], ["In", 0.5017, 0.001, 0.0774], ["In", 0.7499, 0.2479, 0.0748], ["In", 0.4993, 0.5026, 0.0769], ["In", 0.7446, 0.7556, 0.0763], ["As", 0.1113, 0.3653, 0.0392], ["As", 0.3755, 0.1375, 0.0437], ["As", 0.1308, 0.882, 0.0401], ["As", 0.38, 0.6368, 0.0395], ["As", 0.6165, 0.3748, 0.0373], ["As", 0.8668, 0.1354, 0.032], ["As", 0.618, 0.8793, 0.0372], ["As", 0.8706, 0.6297, 0.0379], ["In", 0.008, 0.2566, 0.9893], ["In", 0.2602, 0.0177, 0.0036], ["In", 0.9889, 0.7726, 0.0043], ["In", 0.2503, 0.4961, 0.0132], ["In", 0.4677, 0.2704, 0.9998], ["In", 0.7447, 0.9893, 0.9948], ["In", 0.4841, 0.7691, 0.9969], ["In", 0.7206, 0.5215, 0.0023], ["O", 0.5167, 0.6466, 0.6708], ["O", 0.744, 0.8496, 0.9607], ["O", 0.3507, 0.205, 0.4373], ["Nb", 0.2566, 0.1925, 0.4807], ["O", 0.2921, 0.5666, 0.4876], ["Nb", 0.7097, 0.1546, 0.4694], ["O", 0.1557, 0.8179, 0.7217], ["O", 0.2687, 0.023, 0.602], ["O", 0.5314, 0.7704, 0.9451], ["Nb", 0.5021, 0.0971, 0.9381], ["Nb", 0.3883, 0.629, 0.5628], ["O", 0.6184, 0.3902, 0.8721], ["O", 0.0496, 0.9757, 0.7645], ["Nb", 0.922, 0.6402, 0.5258], ["O", 0.4008, 0.5672, 0.4218], ["Nb", 0.1687, 0.7862, 0.6744], ["O", 0.6909, 0.7432, 0.8115], ["O", 0.1116, 0.2986, 0.9448], ["O", 0.6651, 0.5633, 0.4671], ["O", 0.3664, 0.6194, 0.7265], ["O", 0.2343, 0.3972, 0.4308], ["O", 0.8442, 0.0753, 0.8761], ["O", 0.0326, 0.0572, 0.5203], ["O", 0.386, 0.4809, 0.6396], ["O", 0.6055, 0.6055, 0.8494], ["O", 0.8148, 0.3901, 0.9041], ["O", 0.6422, 0.3737, 0.4238], ["O", 0.4916, 0.6661, 0.5989], ["O", 0.1386, 0.6893, 0.4612], ["Nb", 0.3422, 0.474, 0.4527], ["Nb", 0.0206, 0.0166, 0.9597], ["O", 0.0696, 0.1494, 0.5817], ["O", 0.319, 0.7267, 0.5344], ["O", 0.9073, 0.396, 0.9757], ["O", 0.325, 0.0988, 0.8363], ["Nb", 0.0755, 0.1928, 0.5392], ["Nb", 0.1332, 0.0172, 0.6119], ["O", 0.3194, 0.3334, 0.4978], ["O", 0.2407, 0.1752, 0.5298], ["O", 0.0924, 0.6133, 0.5281], ["O", 0.1651, 0.5822, 0.9771], ["O", 0.5198, 0.6142, 0.5306], ["Nb", 0.9412, 0.9575, 0.8723], ["O", 0.9487, 0.7718, 0.548], ["O", 0.518, 0.4887, 0.8053], ["Nb", 0.7456, 0.488, 0.4289], ["O", 0.0111, 0.5323, 0.9251], ["O", 0.2031, 0.8979, 0.8169], ["O", 0.4524, 0.7246, 0.8009], ["O", 0.9879, 0.9494, 0.9154], ["O", 0.9413, 0.1378, 0.9512], ["O", 0.9866, 0.2542, 0.8858], ["O", 0.1252, 0.8981, 0.6441], ["O", 0.0309, 0.823, 0.8589], ["O", 0.8068, 0.6081, 0.9534], ["Nb", 0.5124, 0.4784, 0.851], ["O", 0.4378, 0.9661, 0.9234], ["Nb", 0.4879, 0.6807, 0.7169], ["Nb", 0.8258, 0.2336, 0.8809], ["O", 0.5203, 0.2802, 0.9462], ["O", 0.5825, 0.1764, 0.3978], ["O", 0.8926, 0.6469, 0.8427], ["O", 0.5597, 0.1794, 0.466], ["Nb", 0.4032, 0.6336, 0.637], ["O", 0.477, 0.0706, 0.7378], ["O", 0.1485, 0.8366, 0.5118], ["O", 0.7621, 0.6633, 0.5275], ["O", 0.2051, 0.1565, 0.8835], ["Nb", 0.1261, 0.2795, 0.9003], ["O", 0.4719, 0.391, 0.4596], ["Nb", 0.6762, 0.7281, 0.9458], ["Nb", 0.0407, 0.6975, 0.8347], ["O", 0.3599, 0.4027, 0.9804], ["O", 0.6224, 0.0613, 0.9629], ["O", 0.3133, 0.735, 0.6602], ["O", 0.4262, 0.35, 0.3937], ["O", 0.552, 0.3117, 0.628], ["O", 0.712, 0.7051, 0.8983], ["Nb", 0.2088, 0.9987, 0.8495], ["O", 0.7618, 0.8246, 0.4276], ["O", 0.0364, 0.7467, 0.9542], ["O", 0.6945, 0.4312, 0.9548], ["O", 0.9296, 0.9322, 0.9868], ["O", 0.3534, 0.8815, 0.9809], ["O", 0.8367, 0.4207, 0.4702], ["Nb", 0.2194, 0.5384, 0.8647], ["O", 0.7811, 0.2022, 0.4332], ["O", 0.6947, 0.2176, 0.9107], ["Nb", 0.1267, 0.6428, 0.9374], ["O", 0.4809, 0.1545, 0.8907], ["O", 0.4697, 0.8333, 0.7205], ["O", 0.309, 0.0065, 0.6882], ["Nb", 0.0284, 0.9013, 0.5305], ["Nb", 0.7573, 0.7201, 0.8529], ["O", 0.5935, 0.636, 0.7505], ["Nb", 0.3657, 0.42, 0.9331], ["Nb", 0.8358, 0.371, 0.5129], ["Nb", 0.1978, 0.6812, 0.5048], ["O", 0.081, 0.681, 0.6671], ["O", 0.7933, 0.2693, 0.8412], ["O", 0.1314, 0.6504, 0.8835], ["O", 0.2574, 0.9231, 0.8862], ["Nb", 0.8576, 0.9174, 0.4504], ["O", 0.8376, 0.4058, 0.397], ["O", 0.1227, 0.1242, 0.6485], ["O", 0.1193, 0.2233, 0.4761], ["O", 0.411, 0.3331, 0.8481], ["O", 0.0611, 0.9344, 0.5747], ["O", 0.3616, 0.2855, 0.5838], ["O", 0.3512, 0.4828, 0.5519], ["Nb", 0.4999, 0.2717, 0.429], ["O", 0.8769, 0.5936, 0.4209], ["O", 0.6256, 0.6507, 0.9867], ["O", 0.0889, 0.6249, 0.3978], ["O", 0.1781, 0.0862, 0.4022], ["O", 0.6611, 0.5835, 0.3995], ["O", 0.952, 0.2785, 0.5272], ["O", 0.393, 0.1278, 0.9683], ["Nb", 0.3894, 0.967, 0.7277], ["O", 0.9353, 0.6498, 0.4808], ["Nb", 0.2743, 0.9899, 0.4266], ["Nb", 0.2903, 0.341, 0.5453], ["O", 0.4947, 0.469, 0.9149], ["Nb", 0.6332, 0.3556, 0.9197], ["O", 0.9306, 0.019, 0.4254], ["O", 0.9237, 0.887, 0.4915], ["O", 0.7424, 0.0055, 0.4714], ["Nb", 0.0058, 0.676, 0.4359], ["O", 0.2931, 0.6317, 0.5991], ["O", 0.3141, 0.2998, 0.9095], ["O", 0.3485, 0.2425, 0.6603], ["O", 0.9018, 0.4917, 0.5382], ["O", 0.181, 0.9637, 0.9492], ["O", 0.1099, 0.1024, 0.9905], ["O", 0.3703, 0.5512, 0.8594], ["O", 0.9761, 0.814, 0.4257], ["O", 0.26, 0.5177, 0.9189], ["O", 0.0549, 0.7548, 0.7931], ["Nb", 0.3017, 0.8856, 0.9343], ["Nb", 0.6514, 0.571, 0.5131], ["O", 0.1935, 0.1972, 0.7154], ["O", 0.6941, 0.4341, 0.5284], ["O", 0.1517, 0.5809, 0.8251], ["Nb", 0.4143, 0.3302, 0.6276], ["Nb", 0.2398, 0.1445, 0.6787], ["O", 0.2308, 0.8492, 0.4189], ["Nb", 0.8747, 0.4787, 0.939], ["O", 0.1613, 0.3977, 0.8699], ["Nb", 0.5674, 0.6465, 0.7977], ["O", 0.265, 0.0336, 0.4718], ["O", 0.284, 0.9512, 0.761], ["O", 0.0537, 0.0345, 0.8503], ["O", 0.2598, 0.7413, 0.9313], ["Nb", 0.1447, 0.8757, 0.7671], ["O", 0.8177, 0.857, 0.859], ["O", 0.4159, 0.9875, 0.4132], ["Nb", 0.3633, 0.2085, 0.8682], ["O", 0.1458, 0.3501, 0.5514], ["O", 0.7536, 0.2335, 0.5069]]}, "structure_after_r2scan": {"lattice_angstrom": [[12.219, 0.0, 0.0], [0.0, 12.219, 0.0], [0.0, 0.0, 39.997]], "sites_fractional": [["In", 0.0265, 0.0104, 0.3829], ["In", 0.2749, 0.2789, 0.3924], ["In", 0.9751, 0.4875, 0.3763], ["In", 0.225, 0.7174, 0.3798], ["In", 0.5135, 0.0315, 0.3723], ["In", 0.7519, 0.2449, 0.3857], ["In", 0.5169, 0.4999, 0.3821], ["In", 0.7413, 0.7224, 0.3845], ["As", 0.1276, 0.367, 0.3481], ["As", 0.3612, 0.1427, 0.3424], ["As", 0.1236, 0.868, 0.3431], ["As", 0.3786, 0.6204, 0.3448], ["As", 0.6332, 0.3705, 0.3419], ["As", 0.8821, 0.1239, 0.3468], ["As", 0.6303, 0.8715, 0.3466], ["As", 0.8691, 0.6292, 0.3399], ["In", 0.0013, 0.249, 0.3065], ["In", 0.2497, 0.0001, 0.3061], ["In", 0.9995, 0.7515, 0.3041], ["In", 0.2482, 0.496, 0.3068], ["In", 0.5005, 0.2539, 0.3054], ["In", 0.7552, 0.9997, 0.3069], ["In", 0.4996, 0.7522, 0.3063], ["In", 0.7466, 0.4975, 0.3041], ["As", 0.125, 0.125, 0.2673], ["As", 0.375, 0.375, 0.2673], ["As", 0.125, 0.625, 0.2673], ["As", 0.375, 0.875, 0.2673], ["As", 0.625, 0.125, 0.2673], ["As", 0.875, 0.375, 0.2673], ["As", 0.625, 0.625, 0.2673], ["As", 0.875, 0.875, 0.2673], ["In", 0.0, 0.0, 0.2291], ["In", 0.25, 0.25, 0.2291], ["In", 0.0, 0.5, 0.2291], ["In", 0.25, 0.75, 0.2291], ["In", 0.5, 0.0, 0.2291], ["In", 0.75, 0.25, 0.2291], ["In", 0.5, 0.5, 0.2291], ["In", 0.75, 0.75, 0.2291], ["As", 0.125, 0.375, 0.1909], ["As", 0.375, 0.125, 0.1909], ["As", 0.125, 0.875, 0.1909], ["As", 0.375, 0.625, 0.1909], ["As", 0.625, 0.375, 0.1909], ["As", 0.875, 0.125, 0.1909], ["As", 0.625, 0.875, 0.1909], ["As", 0.875, 0.625, 0.1909], ["In", 0.0, 0.25, 0.1527], ["In", 0.25, 0.0, 0.1527], ["In", 0.0, 0.75, 0.1527], ["In", 0.25, 0.5, 0.1527], ["In", 0.5, 0.25, 0.1527], ["In", 0.75, 0.0, 0.1527], ["In", 0.5, 0.75, 0.1527], ["In", 0.75, 0.5, 0.1527], ["As", 0.125, 0.125, 0.1146], ["As", 0.375, 0.375, 0.1146], ["As", 0.125, 0.625, 0.1146], ["As", 0.375, 0.875, 0.1146], ["As", 0.625, 0.125, 0.1146], ["As", 0.875, 0.375, 0.1146], ["As", 0.625, 0.625, 0.1146], ["As", 0.875, 0.875, 0.1146], ["In", 0.9964, 0.0043, 0.073], ["In", 0.2461, 0.2514, 0.0786], ["In", 0.0, 0.5, 0.076], ["In", 0.2513, 0.7486, 0.0768], ["In", 0.5061, 0.9964, 0.0774], ["In", 0.7548, 0.2431, 0.0745], ["In", 0.5044, 0.4972, 0.0765], ["In", 0.7492, 0.7507, 0.0758], ["As", 0.1165, 0.3609, 0.0387], ["As", 0.3793, 0.131, 0.0437], ["As", 0.1368, 0.8772, 0.0387], ["As", 0.3856, 0.6311, 0.039], ["As", 0.6204, 0.3668, 0.0369], ["As", 0.8745, 0.1305, 0.0315], ["As", 0.6237, 0.8752, 0.0371], ["As", 0.8756, 0.6247, 0.037], ["In", 0.0218, 0.248, 0.9883], ["In", 0.27, 0.0119, 0.0016], ["In", 0.9945, 0.7656, 0.0029], ["In", 0.26, 0.4868, 0.0124], ["In", 0.4742, 0.2584, 0.9992], ["In", 0.7552, 0.9808, 0.9947], ["In", 0.4939, 0.7605, 0.9967], ["In", 0.7283, 0.5112, 0.0018], ["O", 0.5225, 0.612, 0.6742], ["O", 0.7523, 0.8384, 0.9618], ["O", 0.3636, 0.1928, 0.4364], ["Nb", 0.2702, 0.1699, 0.4793], ["O", 0.3264, 0.5519, 0.4909], ["Nb", 0.7183, 0.1279, 0.4706], ["O", 0.1602, 0.7801, 0.7227], ["O", 0.2633, 0.9879, 0.609], ["O", 0.5408, 0.7594, 0.9448], ["Nb", 0.5115, 0.0852, 0.9381], ["Nb", 0.4032, 0.5972, 0.5655], ["O", 0.631, 0.3705, 0.8721], ["O", 0.0796, 0.9545, 0.7629], ["Nb", 0.9428, 0.605, 0.5285], ["O", 0.428, 0.5569, 0.4247], ["Nb", 0.1719, 0.7371, 0.6764], ["O", 0.7087, 0.7275, 0.8125], ["O", 0.1282, 0.2858, 0.9442], ["O", 0.6839, 0.5397, 0.4702], ["O", 0.3782, 0.6338, 0.732], ["O", 0.2506, 0.3968, 0.4315], ["O", 0.8582, 0.0602, 0.8756], ["O", 0.0627, 0.0277, 0.5223], ["O", 0.416, 0.4369, 0.6396], ["O", 0.6233, 0.5874, 0.8505], ["O", 0.8264, 0.3754, 0.9044], ["O", 0.6577, 0.3567, 0.4246], ["O", 0.5029, 0.634, 0.6026], ["O", 0.1583, 0.6392, 0.4626], ["Nb", 0.3646, 0.4626, 0.4542], ["Nb", 0.0302, 0.0086, 0.9588], ["O", 0.0757, 0.1158, 0.5858], ["O", 0.3294, 0.6993, 0.5399], ["O", 0.9213, 0.3869, 0.9752], ["O", 0.341, 0.081, 0.8356], ["Nb", 0.0926, 0.1635, 0.5443], ["Nb", 0.1262, 0.9725, 0.6163], ["O", 0.328, 0.3119, 0.4978], ["O", 0.2507, 0.1505, 0.529], ["O", 0.1152, 0.5782, 0.5295], ["O", 0.1741, 0.5695, 0.976], ["O", 0.5391, 0.5832, 0.5356], ["Nb", 0.9564, 0.9442, 0.8715], ["O", 0.9705, 0.7352, 0.5498], ["O", 0.535, 0.4754, 0.8051], ["Nb", 0.7597, 0.4717, 0.4311], ["O", 0.0187, 0.5226, 0.9244], ["O", 0.2209, 0.8793, 0.8171], ["O", 0.4717, 0.7108, 0.8034], ["O", 0.0039, 0.9398, 0.9147], ["O", 0.9507, 0.1288, 0.9498], ["O", 0.0018, 0.2394, 0.8858], ["O", 0.1231, 0.8458, 0.6457], ["O", 0.0461, 0.8083, 0.8595], ["O", 0.8161, 0.5973, 0.9545], ["Nb", 0.5289, 0.4627, 0.8508], ["O", 0.4479, 0.9544, 0.9239], ["Nb", 0.5043, 0.6737, 0.7178], ["Nb", 0.8409, 0.2178, 0.8817], ["O", 0.5309, 0.2686, 0.9464], ["O", 0.5907, 0.1641, 0.3976], ["O", 0.9074, 0.6315, 0.8447], ["O", 0.5694, 0.1605, 0.4665], ["Nb", 0.4149, 0.5914, 0.6395], ["O", 0.4801, 0.0604, 0.7388], ["O", 0.1575, 0.8045, 0.5116], ["O", 0.7818, 0.6261, 0.5319], ["O", 0.2206, 0.1422, 0.8823], ["Nb", 0.1417, 0.2644, 0.8996], ["O", 0.4898, 0.3735, 0.4624], ["Nb", 0.6856, 0.7173, 0.9462], ["Nb", 0.0554, 0.6806, 0.8363], ["O", 0.3697, 0.3922, 0.9799], ["O", 0.6303, 0.0512, 0.9637], ["O", 0.3163, 0.6877, 0.662], ["O", 0.4405, 0.3441, 0.3963], ["O", 0.5464, 0.2328, 0.6368], ["O", 0.7238, 0.6921, 0.8992], ["Nb", 0.2239, 0.9823, 0.8487], ["O", 0.7786, 0.7952, 0.4292], ["O", 0.044, 0.7348, 0.9534], ["O", 0.7067, 0.4189, 0.9546], ["O", 0.9372, 0.9256, 0.9859], ["O", 0.3616, 0.8706, 0.9809], ["O", 0.8503, 0.3914, 0.4722], ["Nb", 0.236, 0.5225, 0.8646], ["O", 0.7882, 0.1767, 0.4345], ["O", 0.709, 0.2024, 0.9115], ["Nb", 0.1351, 0.6312, 0.9367], ["O", 0.4955, 0.142, 0.8907], ["O", 0.5043, 0.8285, 0.7152], ["O", 0.3124, 0.9871, 0.6898], ["Nb", 0.0385, 0.8742, 0.5311], ["Nb", 0.7721, 0.7051, 0.8542], ["O", 0.6083, 0.6266, 0.7511], ["Nb", 0.3793, 0.4067, 0.9325], ["Nb", 0.8536, 0.3375, 0.5143], ["Nb", 0.2159, 0.6545, 0.507], ["O", 0.0866, 0.6284, 0.6714], ["O", 0.8065, 0.2552, 0.8424], ["O", 0.1457, 0.6351, 0.883], ["O", 0.2697, 0.9099, 0.8864], ["Nb", 0.8672, 0.8909, 0.4526], ["O", 0.8481, 0.3873, 0.3977], ["O", 0.1014, 0.0731, 0.6534], ["O", 0.1387, 0.2003, 0.4681], ["O", 0.4267, 0.3163, 0.8466], ["O", 0.0579, 0.9045, 0.5766], ["O", 0.3874, 0.2496, 0.5816], ["O", 0.3661, 0.4516, 0.5531], ["Nb", 0.5129, 0.2567, 0.4305], ["O", 0.8974, 0.5663, 0.4234], ["O", 0.6316, 0.6399, 0.9868], ["O", 0.0943, 0.6151, 0.3966], ["O", 0.1823, 0.0508, 0.4033], ["O", 0.6772, 0.5689, 0.4019], ["O", 0.972, 0.2438, 0.5272], ["O", 0.4004, 0.117, 0.9677], ["Nb", 0.4071, 0.9486, 0.7262], ["O", 0.9522, 0.6221, 0.4837], ["Nb", 0.2812, 0.9614, 0.4267], ["Nb", 0.3064, 0.3108, 0.5457], ["O", 0.5088, 0.4551, 0.9143], ["Nb", 0.6464, 0.3399, 0.9197], ["O", 0.9309, 0.9919, 0.4255], ["O", 0.9258, 0.8696, 0.4968], ["O", 0.748, 0.9782, 0.4712], ["Nb", 0.0249, 0.6506, 0.4389], ["O", 0.3065, 0.5873, 0.6015], ["O", 0.3299, 0.2865, 0.9084], ["O", 0.3164, 0.2164, 0.6559], ["O", 0.9216, 0.4549, 0.5399], ["O", 0.1928, 0.9561, 0.9495], ["O", 0.1183, 0.0957, 0.9898], ["O", 0.3869, 0.5343, 0.8592], ["O", 0.9985, 0.7933, 0.4356], ["O", 0.2734, 0.5042, 0.9184], ["O", 0.0696, 0.7368, 0.7945], ["Nb", 0.3116, 0.8737, 0.9343], ["Nb", 0.6689, 0.5395, 0.5167], ["O", 0.1828, 0.1715, 0.7158], ["O", 0.7118, 0.4016, 0.5305], ["O", 0.168, 0.5659, 0.8254], ["Nb", 0.4198, 0.2829, 0.6281], ["Nb", 0.2252, 0.1134, 0.6793], ["O", 0.2411, 0.8178, 0.4217], ["Nb", 0.8831, 0.468, 0.9389], ["O", 0.1766, 0.3824, 0.8693], ["Nb", 0.5853, 0.632, 0.7983], ["O", 0.2842, 0.0117, 0.4712], ["O", 0.3113, 0.9046, 0.7599], ["O", 0.0684, 0.0195, 0.8488], ["O", 0.2681, 0.7297, 0.9314], ["Nb", 0.1649, 0.846, 0.7667], ["O", 0.8338, 0.8416, 0.8598], ["O", 0.4195, 0.9649, 0.41], ["Nb", 0.3788, 0.1932, 0.867], ["O", 0.1635, 0.3171, 0.5566], ["O", 0.7693, 0.2013, 0.5082]]}, "definitions": "The barrier for holes is the channel's valence edge less the insulator's, and that for electrons is the insulator's conduction edge less the channel's. By our own rule, the glass's valence edge passes over one filled level for every 20 anions, which in oxides usually puts it 0.2 to 0.7 eV under the highest, and with nitrogen can put it further. Its conduction edge passes over up to as many empty levels that are spread over fewer than ten atoms.", "run_times": ["r²SCAN and HSE06 on the channel's crystal in our DFT code (8 atoms): 52 s on 16 vCPUs (AMD EPYC).", "melt, quench and vibrations of the glass with PET-MAD, 6 runs (98 atoms): 1,696 to 1,790 s each on 4 vCPUs (Intel Xeon).", "r²SCAN relaxation of the glass in our DFT code, 6 runs (98 atoms): 217 to 749 s each on 16 vCPUs (AMD EPYC, Intel Xeon).", "levels of the glass in our DFT code, once with HSE06 and twice with dielectric-dependent PBE0, 6 runs (98 atoms): 242 to 459 s each on 16 vCPUs (AMD EPYC).", "melt and quench of the insulator on the channel with PET-MAD, 10 runs (247 atoms): 518 to 1,305 s each on 16 vCPUs (AMD EPYC, Intel Xeon).", "r²SCAN relaxation of the stack in our DFT code, 10 runs (247 atoms): 388 to 984 s each on 16 vCPUs (AMD EPYC, Intel Xeon)."]}